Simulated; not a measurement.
{"subject": "A step of wet etching: the Ge–O bond of Ge(OH)₃–OGe(OH)₃, attacked in water by OH⁻, with 4 further water molecules", "context": "The cluster is a free molecule that stands for one site of GeO₂, with no lattice to hold it. The etchant is met in TMAH, KOH and ammonia baths. Clusters and etchants are crossed systematically, so this needn't be a workable etch, and one step's rate isn't a film's etch rate.", "cluster_smiles": "[OH][Ge]([OH])([OH])[O:2][Ge:1]([OH])([OH])[OH]", "etchant_smiles": "[OH-:3]", "numbered_atoms": "1 is the centre, 2 leaves it, and 3 or an atom like it attacks. Protons on N, O, S and halogens are free to move, so the names are of the starting forms.", "total_charge": -1, "method": {"search": "A learned potential (OrbMol-v2), with a correction for the solvent that we fitted to DFT, searched at random for the complexes, intermediates and saddles, with protons passing directly or by way of the other molecules. It kept only paths on which the named etchant breaks the named bond, though a water may bind the centre too, and which leave the cluster's other bonds whole. So an attack by another of the molecules, on another bond or on a capping group may be faster. Most of that search ran on a quicker network that we taught to copy the potential, which then refined the lowest. All structures are closed shells, so no path by way of radicals, or of the solid's own electrons and holes, was searched.", "structures_and_vibrations": "B3LYP-D4 in PySCF, in a C-PCM continuum of water with SMD's radii (but at least 2 Å for metals), then converged the lowest candidates, followed each saddle downhill to both its ends by relaxations in short steps, and gave the vibrations, by differences of its forces. Its basis is def2-SVP on H to F, and def2-TZVP on heavier atoms without the main groups' f functions, with diffuse functions on N, chalcogens and halogens. Every structure, vibration and energy here is from DFT or beyond. ", "energies": "Final energies are single points by PySCF, in the def2-TZVPD basis with density fitting, in SMD's continuum of water at 25 °C, with SMD18's radii for Br and I and at least 2 Å for each metal. Elements past Kr have def2's scalar-relativistic core potentials, and there is no other relativity, no spin–orbit coupling and no counterpoise correction. The second continuum is C-PCM, with 1.2 times the van der Waals radii (1.32 Å for H, and at least 2.4 Å for metals) and no surface tensions. The values in a vacuum are on the same structures. There most ions with two or more negative charges don't bind their last electrons, which only the basis holds in. CCSD(T) is a composite estimate of its basis limit in a vacuum, with ωB97M-V's solvation energy added: Hartree–Fock in quadruple zeta, MP2's correlation extrapolated from triple and quadruple zeta (both by PySCF), and Psi4's DLPNO-CCSD(T) less its local MP2 in triple zeta, with its normal cut-offs, but for a tight one on pairs and looser ones on triples. The bases are jun-cc-pV(n+d)Z for H, B to F and Al to Cl, cc-pwCVnZ for the d block, and aug-cc-pwCVnZ less its highest diffuse shell for the heavier p block, with core potentials from Cu on. The d block's outer cores and the heavier p block's d shells are correlated, and other cores are frozen. On 14 small reactions of ours, the local approximation was 0.014 eV (0.6% of their mean size) from canonical CCSD(T) on average, and at most 0.04 eV (3%), and bound every complex a little too weakly.", "charges_and_bond_orders": "Charges, Wiberg's bond orders (both in intrinsic atomic orbitals) and frontier levels are ωB97M-V's in SMD. Atoms are numbered by their lines in that point's own structure, and angles are in degrees.", "free_energies": "A free energy adds to each method's energy the zero-point and thermal terms of a rigid rotor and harmonic oscillator, with Grimme's free-rotor entropy for soft modes, at 1 mol/L. Each state is the lowest arrangement that was found for it, with no symmetry number or entropy of conformers, so values are for one bond. Changes of conformer and of hydrogen bonds, the moves of protons away from an intermediate's centre or within the reactants' and products' complexes, and a metal's uptake of water are all taken to be fast.", "barriers_and_rates": "The barrier is the largest rise in free energy along the path, from the separate reactants, their complex, or any intermediate that is reached before that rise's top. B3LYP-D4, with estimated thermal terms, judges which minima off the path are so reached. But where such a minimum seemed deep enough to raise the barrier, and its way in lay within about 30 kJ/mol of that top, ωB97M-V at 25 °C settles it for all methods. Every method's barrier is along the path that is lowest by ωB97M-V, which needn't be its own lowest. Rates are Eyring's, with no tunnelling or recrossing. The continuum is that of pure water at 25 °C at every temperature, which is a rough stand-in for a hot or concentrated bath, and its own entropy is counted in the energy. Bringing molecules together costs a gas's entropy here, so a barrier from the separate reactants probably grows too fast with temperature, by roughly 15 kJ/mol in 100 K, and these rates give no reliable activation energy."}, "known_errors": "These calculations missed their check against measurements, in every method. On 31 measured rates of molecules in water, ωB97M-V's barriers are 13 kJ/mol (17%) off on average, which is over a hundredfold in rate. It orders 49 of 53 clearly different pairs of molecules' rates rightly, but its differences are about as far off as the measured ones are large. Against 19 etch rates of Si, Ge and their compounds, each taken as one site's barrier, it's 27 kJ/mol (30%) off, and orders only 16 of 21 clear pairs rightly, so it doesn't predict selectivities. Its 22 activation energies are 30 kJ/mol (51%) too low on average. No molecule tested an oxidation, fluoride's attack on Si, or any bond of Si or Ge but Si–O, and nothing tested HfO₂, ZrO₂, a low-k film or any III–V compound but AlN. Water's own path also runs in such a bath, so a barrier above water's doesn't mean that this etchant slows the step. In our own tests, three new searches in place of the one, with an earlier and less thorough way of following them up, moved 102 barriers by 4 kJ/mol (6%) on average, 13 of them by over 10, and by at most 26. Converging and vibrating the structures again in a triple-zeta basis on every atom moved 21 smaller cases' barriers by 1.2 kJ/mol (1.4%) on average, and by at most 4. The forces leave out the grid's response. Adding it, on a finer grid, moved 34 structures' free energies by 0.3 kJ/mol on average (0.4% of a typical barrier), and by at most 3.", "separate_reactants": {"about": "The zero of every level is the cluster alone at 1 mol/L, and the etchant together with its waters at 1 mol/L, each in the continuum. The etchant's waters are arranged as in a further search, for forms with fewer hydrogen bonds, whose softer vibrations lower the free energy. ", "cluster": {"centre": "Ge6", "centre's_charge": 1.8, "centre's_neighbours": [{"atoms": "Ge6–O5", "group": "O(Ge), which leaves", "length_ang": 1.78, "bond_order": 0.73, "charge": -0.94, "hydrogen_bonds_accepted": 0}, {"atoms": "Ge6–O7", "group": "OH", "length_ang": 1.769, "bond_order": 0.79, "charge": -0.87, "hydrogen_bonds_accepted": 0, "angle_from_the_leaving_atom": 110}, {"atoms": "Ge6–O8", "group": "OH", "length_ang": 1.774, "bond_order": 0.78, "charge": -0.88, "hydrogen_bonds_accepted": 0, "angle_from_the_leaving_atom": 110}, {"atoms": "Ge6–O9", "group": "OH", "length_ang": 1.768, "bond_order": 0.79, "charge": -0.87, "hydrogen_bonds_accepted": 0, "angle_from_the_leaving_atom": 111}], "highest_filled_eV": -11.494, "lowest_empty_eV": 0.254}, "etchant_with_its_waters": {"molecules": "OH⁻ + 4 H₂O", "highest_filled_eV": -9.997}}, "mechanism": "associative: the centre takes a new group, and the bond breaks afterwards", "lowest_path_found": [{"point": "the reactants' complex", "molecules": "Ge₂H₅O₇⁻ + 5 H₂O", "free_energy_at_25_C_kJ_per_mol": {"ωB97M-V": -18.8, "PBE0-D3(BJ)": -27.5, "r²SCAN-D4": -31.1, "LC-ωPBE-D3(BJ)": -13.4, "ωB97M-V in C-PCM": -31.6}, "energy_without_thermal_terms_by_ωB97M-V_kJ_per_mol": -110.6, "centre": "Ge6", "centre's_charge": 1.76, "centre's_neighbours": [{"atoms": "Ge6–O5", "group": "O(Ge), which leaves", "length_ang": 1.772, "bond_order": 0.76, "charge": -0.96, "hydrogen_bonds_accepted": 0}, {"atoms": "Ge6–O7", "group": "OH", "length_ang": 1.764, "bond_order": 0.81, "charge": -0.89, "hydrogen_bonds_accepted": 0, "angle_from_the_leaving_atom": 109}, {"atoms": "Ge6–O8", "group": "OH", "length_ang": 1.788, "bond_order": 0.73, "charge": -0.86, "hydrogen_bonds_accepted": 1, "angle_from_the_leaving_atom": 111}, {"atoms": "Ge6–O9", "group": "OH", "length_ang": 1.767, "bond_order": 0.8, "charge": -0.9, "hydrogen_bonds_accepted": 0, "angle_from_the_leaving_atom": 112}]}, {"point": "saddle 1", "what": "Between the two ends of its descents, Ge6–O11 forms and H15 moves from O11 to O1.", "unstable_mode_per_cm": "754i", "that_mode_mostly_changes": ["O1–H15", "O11–H15"], "free_energy_at_25_C_kJ_per_mol": {"ωB97M-V": -7.3, "PBE0-D3(BJ)": -8.7, "r²SCAN-D4": -20.6, "LC-ωPBE-D3(BJ)": -0.3, "ωB97M-V in C-PCM": -20.0}, "energy_without_thermal_terms_by_ωB97M-V_kJ_per_mol": -87.2, "centre": "Ge6", "centre's_charge": 1.71, "centre's_neighbours": [{"atoms": "Ge6–O5", "group": "O(Ge), which leaves", "length_ang": 1.811, "bond_order": 0.69, "charge": -0.96, "hydrogen_bonds_accepted": 0}, {"atoms": "Ge6–O7", "group": "OH", "length_ang": 1.848, "bond_order": 0.64, "charge": -0.93, "hydrogen_bonds_accepted": 0, "angle_from_the_leaving_atom": 94}, {"atoms": "Ge6–O8", "group": "OH", "length_ang": 1.804, "bond_order": 0.73, "charge": -0.89, "hydrogen_bonds_accepted": 0, "angle_from_the_leaving_atom": 120}, {"atoms": "Ge6–O9", "group": "OH", "length_ang": 1.814, "bond_order": 0.7, "charge": -0.87, "hydrogen_bonds_accepted": 1, "angle_from_the_leaving_atom": 116}, {"atoms": "Ge6–O11", "group": "OH₂", "length_ang": 2.058, "bond_order": 0.41, "charge": -0.79, "hydrogen_bonds_accepted": 0, "angle_from_the_leaving_atom": 88}], "other_changing_bonds": [{"atoms": "O1–H15", "length_ang": 1.237, "bond_order": 0.4}, {"atoms": "O11–H15", "length_ang": 1.19, "bond_order": 0.44}]}, {"point": "intermediate 1", "what": "an adduct", "molecules": "Ge₂H₇O₈⁻ + 4 H₂O", "free_energy_at_25_C_kJ_per_mol": {"ωB97M-V": -30.4, "PBE0-D3(BJ)": -24.6, "r²SCAN-D4": -35.8, "LC-ωPBE-D3(BJ)": -19.6, "ωB97M-V in C-PCM": -44.4}, "energy_without_thermal_terms_by_ωB97M-V_kJ_per_mol": -126.8, "centre": "Ge6", "centre's_charge": 1.71, "centre's_neighbours": [{"atoms": "Ge6–O5", "group": "O(Ge), which leaves", "length_ang": 1.906, "bond_order": 0.53, "charge": -0.94, "hydrogen_bonds_accepted": 1}, {"atoms": "Ge6–O7", "group": "OH", "length_ang": 1.826, "bond_order": 0.66, "charge": -0.84, "hydrogen_bonds_accepted": 1, "angle_from_the_leaving_atom": 90}, {"atoms": "Ge6–O8", "group": "OH", "length_ang": 1.816, "bond_order": 0.7, "charge": -0.9, "hydrogen_bonds_accepted": 0, "angle_from_the_leaving_atom": 89}, {"atoms": "Ge6–O9", "group": "OH", "length_ang": 1.832, "bond_order": 0.66, "charge": -0.85, "hydrogen_bonds_accepted": 1, "angle_from_the_leaving_atom": 89}, {"atoms": "Ge6–O10", "group": "OH", "length_ang": 1.878, "bond_order": 0.61, "charge": -0.94, "hydrogen_bonds_accepted": 0, "angle_from_the_leaving_atom": 178}]}, {"point": "saddle 2", "what": "Between the two ends of its descents, Ge6–O5 breaks.", "unstable_mode_per_cm": "93i", "that_mode_mostly_changes": ["O5–Ge6"], "free_energy_at_25_C_kJ_per_mol": {"ωB97M-V": 5.0, "PBE0-D3(BJ)": 5.3, "r²SCAN-D4": -4.7, "LC-ωPBE-D3(BJ)": 16.3, "ωB97M-V in C-PCM": -10.8}, "energy_without_thermal_terms_by_ωB97M-V_kJ_per_mol": -94.5, "centre": "Ge6", "centre's_charge": 1.73, "centre's_neighbours": [{"atoms": "Ge6–O5", "group": "O(Ge), which leaves", "length_ang": 2.515, "bond_order": 0.17, "charge": -1.0, "hydrogen_bonds_accepted": 1}, {"atoms": "Ge6–O7", "group": "OH", "length_ang": 1.783, "bond_order": 0.77, "charge": -0.88, "hydrogen_bonds_accepted": 0, "angle_from_the_leaving_atom": 73}, {"atoms": "Ge6–O8", "group": "OH", "length_ang": 1.789, "bond_order": 0.74, "charge": -0.86, "hydrogen_bonds_accepted": 1, "angle_from_the_leaving_atom": 86}, {"atoms": "Ge6–O9", "group": "OH", "length_ang": 1.807, "bond_order": 0.71, "charge": -0.9, "hydrogen_bonds_accepted": 0, "angle_from_the_leaving_atom": 168}, {"atoms": "Ge6–O13", "group": "OH", "length_ang": 1.791, "bond_order": 0.74, "charge": -0.86, "hydrogen_bonds_accepted": 1, "angle_from_the_leaving_atom": 83}]}, {"point": "the products' complex", "molecules": "GeH₃O₄⁻ + GeH₄O₄ + 4 H₂O", "free_energy_at_25_C_kJ_per_mol": {"ωB97M-V": -18.6, "PBE0-D3(BJ)": -26.2, "r²SCAN-D4": -31.3, "LC-ωPBE-D3(BJ)": -13.6, "ωB97M-V in C-PCM": -30.5}, "energy_without_thermal_terms_by_ωB97M-V_kJ_per_mol": -108.2, "centre": "Ge6", "centre's_charge": 1.77, "centre's_neighbours": [{"atoms": "Ge6–O5", "group": "O(Ge), which leaves", "length_ang": 3.54, "bond_order": 0, "charge": -0.97, "hydrogen_bonds_accepted": 3}, {"atoms": "Ge6–O7", "group": "OH", "length_ang": 1.771, "bond_order": 0.79, "charge": -0.9, "hydrogen_bonds_accepted": 0}, {"atoms": "Ge6–O8", "group": "OH", "length_ang": 1.778, "bond_order": 0.77, "charge": -0.9, "hydrogen_bonds_accepted": 0}, {"atoms": "Ge6–O9", "group": "OH", "length_ang": 1.777, "bond_order": 0.78, "charge": -0.88, "hydrogen_bonds_accepted": 0}, {"atoms": "Ge6–O13", "group": "OH", "length_ang": 1.775, "bond_order": 0.77, "charge": -0.88, "hydrogen_bonds_accepted": 1}]}], "barrier": {"at_25_C_kJ_per_mol": {"ωB97M-V": 35.4, "PBE0-D3(BJ)": 32.8, "r²SCAN-D4": 31.0, "LC-ωPBE-D3(BJ)": 35.9, "ωB97M-V in C-PCM": 33.6}, "range_over_the_methods_kJ_per_mol": 4.9, "that_range_as_percent_of_ωB97M-V's_barrier": 14, "by_ωB97M-V_it_runs": "from intermediate 1 to saddle 2", "its_parts_by_ωB97M-V_kJ_per_mol": {"energy_in_a_vacuum": 22.1, "the_continuum": 10.2, "zero_point_energy": 0.3, "thermal_enthalpy": -3.4, "minus_T_times_entropy": 6.2}, "the_same_rise_by_the_structures'_B3LYP-D4_kJ_per_mol": 28.6}, "rates": [{"celsius": 25, "barrier_by_ωB97M-V_kJ_per_mol": 35.4, "log10_of_the_rate_per_second_with_1_mol_per_L_of_etchant": {"ωB97M-V": 6.6, "PBE0-D3(BJ)": 7.0, "r²SCAN-D4": 7.4, "LC-ωPBE-D3(BJ)": 6.5, "ωB97M-V in C-PCM": 6.9}, "log10_of_the_dilute_rate_constant_from_the_separate_reactants_by_ωB97M-V_L_per_mol_s": "so high that the reactants' meeting would limit it"}, {"celsius": 80, "barrier_by_ωB97M-V_kJ_per_mol": 36.3, "log10_of_the_rate_per_second_with_1_mol_per_L_of_etchant": {"ωB97M-V": 7.5, "PBE0-D3(BJ)": 7.9, "r²SCAN-D4": 8.1, "LC-ωPBE-D3(BJ)": 7.4, "ωB97M-V in C-PCM": 7.8}}], "net_reaction": {"about": "That bond's reaction with the neutral reagent, between separate molecules in the continuum with no explicit water, each at 1 mol/L but for water, which is pure. Against eight measured equilibria, ωB97M-V's net reactions are 28 kJ/mol (109%) too favourable for the four in which HF replaces a borate's OH, and 6 (47%) off on average for the rest.", "smiles": "O + [OH][Ge]([OH])([OH])[O][Ge]([OH])([OH])[OH] >> [OH][Ge]([OH])([OH])[OH] + [OH][Ge]([OH])([OH])[OH]", "free_energy_at_25_C_kJ_per_mol": {"ωB97M-V": -7.4, "PBE0-D3(BJ)": -7.2, "r²SCAN-D4": -7.9, "LC-ωPBE-D3(BJ)": -6.9, "CCSD(T)": -6.5, "ωB97M-V in C-PCM": -3.5}, "energy_without_thermal_terms_by_ωB97M-V_kJ_per_mol": 12.1}, "other_saddles_or_held_points": {"about": "These are the structures' own B3LYP-D4 energies, with no thermal terms, above the reactants' complex. None is on the paths above.", "list": [{"between": ["intermediate 1", "an adduct"], "is_a_saddle": true, "energy_kJ_per_mol": 35.2, "changing_bonds_ang": ["O–H 1.27", "O–H 1.16"]}, {"between": ["the reactants' complex", "an adduct"], "is_a_saddle": true, "energy_kJ_per_mol": 36.9, "changing_bonds_ang": ["Ge–O 2.43"]}, {"between": ["the products' complex", "an adduct"], "is_a_saddle": true, "energy_kJ_per_mol": 46.4, "changing_bonds_ang": ["O–Ge 2.36"]}, {"between": ["intermediate 1", "an adduct"], "is_a_saddle": true, "energy_kJ_per_mol": 66.4, "changing_bonds_ang": ["O–H 1.11", "O–H 1.34", "O–H 1.11", "O–H 1.34"]}]}, "starts_in_the_search": 10611, "series": ["Ge–OGe(OH)₃, with OH or F on the centre, in which what changes is the number of F groups on the centre", "Ge(OH)₃ bound to a bridge or a halogen, in which what changes is the group that leaves", "M(OH)₃–OM(OH)₃, in which what changes is the element M", "Ge(OH)₃–OGe(OH)₃ with each etchant"], "structures_ang": {"the separate cluster": ["O -1.713 0.677 0.645", "Ge -0.489 -0.357 1.429", "O 0.066 0.239 2.997", "O -1.063 -1.975 1.843", "O 0.837 -0.387 0.258", "Ge 0.955 0.186 -1.424", "O 2.352 1.255 -1.607", "O -0.570 0.955 -1.904", "O 1.410 -1.136 -2.508", "H -2.595 0.633 1.051", "H 0.411 1.146 2.950", "H -1.401 -2.460 1.071", "H 2.268 2.072 -1.087", "H -1.192 0.974 -1.143", "H 0.725 -1.821 -2.571"], "the reactants' complex": ["O 0.544 1.979 -1.565", "Ge 1.107 0.369 -1.815", "O 2.630 0.213 -2.752", "O 0.047 -0.695 -2.776", "O 1.420 -0.488 -0.256", "Ge 0.983 -0.097 1.416", "O 1.407 -1.460 2.452", "O -0.780 0.160 1.569", "O 1.916 1.260 2.058", "O -1.737 1.784 -0.350", "O 1.744 3.311 0.335", "O -2.101 -2.083 0.776", "O -0.010 -3.646 1.665", "O -2.440 -0.606 -1.612", "H 1.313 2.813 -0.436", "H 3.318 0.811 -2.421", "H -0.870 -0.708 -2.394", "H 0.928 -2.288 2.177", "H -1.142 0.827 0.921", "H 1.887 2.051 1.447", "H -2.150 2.643 -0.182", "H -2.343 0.284 -1.206", "H 2.610 3.593 0.006", "H -2.921 -2.223 1.275", "H -1.694 -1.262 1.156", "H -0.802 -3.187 1.295", "H 0.399 -4.095 0.909", "H -0.866 1.956 -0.848", "H -2.396 -1.216 -0.844"], "saddle 1": ["O -0.317 1.091 -1.238", "Ge 0.372 -0.379 -1.906", "O 1.063 -0.194 -3.538", "O -0.797 -1.690 -2.176", "O 1.645 -0.915 -0.781", "Ge 1.745 -0.724 1.017", "O 2.546 -2.369 1.276", "O 3.182 0.059 1.775", "O 0.257 -1.165 1.956", "O -1.288 1.096 2.445", "O 1.013 1.185 0.782", "O -1.728 -2.193 0.362", "O -2.615 0.502 0.141", "O -0.256 3.308 -2.779", "H 0.331 1.227 -0.193", "H 1.620 0.598 -3.610", "H -1.185 -1.972 -1.311", "H 2.016 -3.069 0.867", "H 3.057 1.020 1.769", "H -0.294 -0.386 2.200", "H -1.900 0.946 1.677", "H -0.260 2.489 -2.215", "H 0.427 1.442 1.518", "H -0.988 -1.954 0.975", "H -2.092 -3.030 0.685", "H -2.517 -0.470 0.215", "H -1.845 0.763 -0.426", "H -1.844 1.149 3.235", "H 0.652 3.638 -2.722"], "intermediate 1": ["O -0.051 -0.951 2.346", "Ge -1.246 -0.164 1.277", "O -2.052 1.104 2.214", "O -2.578 -1.288 0.915", "O -0.535 0.398 -0.231", "Ge 1.182 1.108 -0.657", "O 1.341 1.740 1.049", "O 0.407 2.074 -1.987", "O 1.744 -0.595 -1.031", "O 2.862 1.854 -1.045", "O -1.405 -3.213 -0.683", "O -0.577 3.381 1.997", "O 1.071 -2.681 0.510", "O -1.375 -1.019 -2.407", "H 0.439 -1.639 1.835", "H -1.577 1.973 2.158", "H -2.243 -2.053 0.382", "H 2.212 2.156 1.156", "H -0.541 1.870 -2.014", "H 2.682 -0.572 -1.279", "H 3.036 1.843 -1.998", "H -0.508 -3.149 -0.283", "H -1.389 -2.548 -1.411", "H -0.884 3.956 1.280", "H 0.169 2.856 1.607", "H 1.818 -3.287 0.623", "H 1.394 -1.946 -0.080", "H -1.110 -0.459 -1.632", "H -2.283 -0.750 -2.610"], "saddle 2": ["O 0.269 -0.693 -1.984", "Ge 1.048 0.747 -1.207", "O 0.857 2.062 -2.397", "O 2.817 0.501 -1.151", "O 0.302 1.047 0.325", "Ge -1.996 0.154 0.822", "O -1.910 1.805 1.489", "O -2.174 -0.039 -0.947", "O -3.693 -0.163 1.358", "O -1.910 2.407 -2.324", "O 2.986 -1.527 0.756", "O 0.584 -2.696 -0.149", "O -1.083 -1.168 1.612", "O 1.357 -0.096 2.353", "H 0.414 -1.496 -1.418", "H -0.103 2.289 -2.462", "H 3.029 -0.212 -0.503", "H -1.022 2.116 1.218", "H -1.346 -0.370 -1.382", "H -4.011 -1.027 1.056", "H -2.342 2.312 -3.187", "H 2.545 -1.032 1.493", "H 3.774 -1.943 1.137", "H 1.465 -2.425 0.190", "H -0.053 -2.269 0.464", "H -2.111 1.570 -1.847", "H -0.252 -0.838 2.030", "H 1.524 0.510 3.089", "H 1.032 0.471 1.566"], "the products' complex": ["O -0.038 -0.527 -2.161", "Ge 1.140 0.613 -1.403", "O 1.207 2.014 -2.514", "O 2.777 -0.078 -1.595", "O 0.709 0.997 0.230", "Ge -2.717 0.110 0.310", "O -3.087 1.757 0.845", "O -2.634 0.004 -1.463", "O -4.126 -0.804 0.889", "O -0.775 3.149 0.603", "O 2.664 -2.113 0.307", "O -0.009 -2.621 -0.381", "O -1.234 -0.522 1.054", "O 2.257 -0.108 2.073", "H -0.027 -1.376 -1.647", "H 0.527 2.674 -2.305", "H 2.880 -0.852 -0.993", "H -2.274 2.331 0.786", "H -1.703 -0.153 -1.770", "H -4.162 -1.704 0.527", "H -0.479 3.560 1.428", "H 2.586 -1.478 1.068", "H 3.349 -2.752 0.553", "H -0.492 -2.017 0.224", "H 0.932 -2.550 -0.102", "H -0.162 2.362 0.464", "H -0.449 0.062 0.765", "H 1.666 -0.337 2.807", "H 1.672 0.357 1.401"]}, "run_times": ["search by a learned potential (OrbMol-v2) plus a model of solvation (29 atoms): 823 s on 32 vCPUs (Intel Xeon).", "convergence of saddles, with the descents to their ends, by B3LYP-D4 in C-PCM water, in PySCF, 6 runs (29 atoms): 620 to 1,146 s each on 16 vCPUs (AMD EPYC).", "relaxation of the lowest candidates by B3LYP-D4 in C-PCM water, in PySCF, 3 runs (29 atoms): 503 to 538 s each on 16 vCPUs (AMD EPYC).", "vibrations by B3LYP-D4 in C-PCM water, in PySCF, 5 runs (29 atoms): 798 to 1,512 s each on 32 vCPUs (AMD EPYC, Intel Xeon).", "def2-TZVPD single points in PySCF, in four functionals in SMD water, and in ωB97M-V also in C-PCM and a vacuum, 7 runs (29 atoms): 752 to 1,221 s each on 8 vCPUs (AMD EPYC, Intel Xeon).", "search by a learned potential (OrbMol-v2) plus a model of solvation, 2 runs (14 to 15 atoms): 130 to 384 s each on 16 vCPUs (AMD EPYC).", "relaxation of the lowest candidates by B3LYP-D4 in C-PCM water, in PySCF (15 atoms): 366 s on 8 vCPUs (Intel Xeon).", "vibrations by B3LYP-D4 in C-PCM water, in PySCF (15 atoms): 256 s on 16 vCPUs (AMD EPYC).", "search by a learned potential (OrbMol-v2) plus a model of solvation, with no result as it stopped with an error: 64 s on 16 vCPUs (AMD EPYC).", "relaxation of the lowest candidates by B3LYP-D4 in C-PCM water, in PySCF, 3 runs (3 to 14 atoms): 17 to 130 s each on 4 vCPUs (AMD EPYC, Intel Xeon).", "vibrations by B3LYP-D4 in C-PCM water, in PySCF, 3 runs (3 to 14 atoms): 7 to 258 s each on 4 vCPUs (AMD EPYC, Intel Xeon).", "search by a learned potential (OrbMol-v2) plus a model of solvation, 2 runs (3 to 9 atoms): 10 to 198 s each on 4 vCPUs (AMD EPYC, Intel Xeon).", "def2-TZVPD single points in PySCF, in four functionals in SMD water, and in ωB97M-V also in C-PCM and a vacuum, 4 runs (3 to 15 atoms): 18 to 336 s each on 4 vCPUs (AMD EPYC)."]}